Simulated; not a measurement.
{"formula": "Na4PoS", "space_group": "I4_1/amd", "property": "orbital make-up of the electronic states", "method": {"name": "r²SCAN+rVV10, with Löwdin's projections of the states", "program": "our DFT code", "known_error": "In our tests on 61 crystals, our DFT code and VASP agreed within 0.05 eV on a centre and 1 point on a share nine times in ten, but another choice of orbitals often changes a share by 10 to 60% of itself, and typically moves a centre by 0.1 eV, or by 0.3 for an early metal's d and 0.7 for a metal's p."}, "notes": ["Our DFT code projects the states on free atoms' orbitals, made orthogonal by Löwdin's method, and our own script averages over energy, so counts and shares are approximate.", "A shell's centre is the mean energy of the middle 80% of its filled states, over all its element's atoms, and its marks are the means around their 10% and 90% points. Its count includes its share of the bonds, so a formally empty shell has one too.", "Energies are from the valence-band top, and states are counted down to −17 eV. A shell may have gaps between its marks, so its centre is a mean and needn't be a level. Weight in a distant band can pull a mark far out, and the centre too.", "The shares of the highest filled and the lowest empty state are means over any states that are degenerate with them. Those within 0.3 eV can differ, since a flatter band nearby can outweigh that state.", "These states are calculated without spin–orbit coupling, which would split Po 6p.", "The remaining notes are on the crystal's structure and ground state.", "Nearly all the compounds of Po from which the hull is built are copies of like elements' compounds, so a missing competing phase is likelier than usual.", "Without spin–orbit coupling, the gap in r²SCAN+rVV10 of a compound of Pb, Bi or Po can be far wider than the real one, as it is in PbTe and Bi₂Te₃.", "With spin–orbit coupling a gap in r²SCAN+rVV10 is usually too narrow, so it needn't be nearer the real one than the gap without."], "caution": "Some of these results are doubtful; see the notes after them.", "values": {"filled_shells": {"Po 6p": {"electrons_per_atom": 5.3, "centre_eV": -0.68, "lower_mark_eV": -1.7, "upper_mark_eV": -0.1}, "S 3p": {"electrons_per_atom": 5.4, "centre_eV": -1.24, "lower_mark_eV": -1.8, "upper_mark_eV": -0.6}}, "shares_within_0.3_eV_of_the_valence_band_top_percent": {"Po 6p": 86, "S 3p": 10, "the rest": 3}, "shares_within_0.3_eV_of_the_conduction_band_bottom_percent": {"Po 6p": 4, "S 3p": 2, "the rest": 94}, "shares_of_the_highest_filled_state_percent": {"Po 6p": 85, "S 3p": 12, "the rest": 2}, "shares_of_the_lowest_empty_state_percent": {"the rest": 100}}, "structure": {"origin_choice": 2, "cell": {"a": 7.004, "c": 13.665}, "sites": [["Na", "16f", 0.2792, 0, 0], ["Po", "4a", 0, 0.75, 0.125], ["S", "4b", 0, 0.25, 0.375]], "relaxed_in": "r²SCAN+rVV10", "starting_structure": "a guess, made by putting other elements into another crystal's structure, with its cell estimated from like compounds, by learned potentials and a fit to DFT's volumes"}, "ground_state": {"method": "r²SCAN+rVV10", "program": "our DFT code", "energy_above_hull_meV_per_atom": 35, "magnetic_order": "none"}, "notes_on_the_results": {"notes": ["The rest of the states lies in shells that aren't named, such as most elements' outer s, or in no orbital, as between the atoms. At the conduction-band bottom it is so large that the named shells are a poor description. Most metals' empty p shells aren't projected on, so their neighbours' counts and shares take in part of that weight."]}, "run_times": {"this_property": ["Our DFT code, r²SCAN+rVV10 single point with density of states (12 atoms, 4×4×4 k-mesh, 9×9×9 k-mesh for the density of states): 21 s on 16 vCPUs (Intel Xeon)."]}}